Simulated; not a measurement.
{"formula": "C5H12N8O8", "space_group": "I-4", "property": "Bader charges", "method": {"name": "r²SCAN+rVV10, with Bader's analysis of the density", "program": "our DFT code", "known_error": "In our tests on over 100 crystals, our DFT code's and VASP's mean charges of an element differed by 0.01 e in the median, and by about 0.3 e at most, in perchlorates, where our DFT code's match a calculation with all the electrons."}, "notes": ["Sites are numbered by element in the order of the structure's list, and are given only where an element's atoms differ by 0.05 e or more.", "A Bader charge is not an oxidation state: in a salt it's usually smaller, and in an alloy it also counts how the atoms share the space.", "Our own script averages the atoms' charges, and gives any maximum of the density on a bond between two like atoms of a non-metal or metalloid to those atoms.", "The remaining notes are on the crystal's structure and ground state.", "In a crystal of molecules, the gap in r²SCAN+rVV10 was typically 35 to 45% narrower than by G₀W₀ in our tests."], "values": {"mean_charges_e": {"C": 0.28, "H": 0.24, "O": -0.53, "N": -0.01}, "charges_of_unlike_sites_e": {"C1": 0.06, "C2": 0.33, "H1": 0.52, "H2": 0.1, "H3": 0.11, "N1": -0.71, "N2": 0.68}, "mean_basin_volumes_Å3": {"C": 7.1, "H": 4.2, "O": 14.6, "N": 8.7}}, "structure": {"cell": {"a": 9.562, "c": 5.993}, "sites": [["C", "2a", 0, 0, 0], ["C", "8g", 0.0188, 0.1265, 0.1557], ["H", "8g", 0.0486, 0.6829, 0.9879], ["H", "8g", 0.0728, 0.8646, 0.2635], ["H", "8g", 0.1099, 0.1118, 0.2628], ["O", "8g", 0.0593, 0.6581, 0.5638], ["O", "8g", 0.2352, 0.2461, 0.5556], ["N", "8g", 0.0337, 0.2599, 0.0438], ["N", "8g", 0.1573, 0.3206, 0.0101]], "relaxed_in": "r²SCAN+rVV10", "starting_structure": "a measured one from the Crystallography Open Database"}, "ground_state": {"method": "r²SCAN+rVV10", "program": "our DFT code", "energy_above_hull_meV_per_atom": 570, "magnetic_order": "none"}, "notes_on_the_results": {"notes": ["The remaining notes are on the crystal's structure and ground state.", "Its volume ends 7% smaller than in the measured structure from which it began. The calculation leaves out thermal and zero-point expansion."]}, "run_times": {"this_property": ["Our DFT code, r²SCAN+rVV10 single point with Bader charges (33 atoms, 160 k-points): 20 s on 16 vCPUs (AMD EPYC)."]}}